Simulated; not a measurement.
{"formula": "PrPS4", "space_group": "I4_1/acd", "property": "refractive index and optical absorption", "method": {"name": "r²SCAN by independent particles, moved to HSE06's gap, without excitons, local fields, phonons or spin–orbit coupling", "program": "our DFT code", "known_error": "We have no test with 4f electrons held in the core, and in our tests on 54 other crystals with direct gaps over 1.2 eV, it missed the refractive index measured below the gap by 3% on average."}, "notes": ["The 4f electrons of Pr are held in the core, so every transition from or to them is missing, and the real crystal can absorb light below these onsets.", "The onsets share the error of HSE06's gap. In our tests on six semiconductors with 4f electrons in the core, HSE06's gap was narrower than the measured one, mostly an edge of absorption, by 0.35 eV on average and by up to 0.6.", "Coordinates of k are in the reciprocal axes of the conventional cell.", "The remaining notes are on the crystal's structure and ground state.", "Pr is calculated as trivalent, with its 4f electrons held in the core, so their moment and levels are left out. Its PAW file is pslibrary's, regenerated with an added f projector that was set by agreement with VASP.", "The gap in r²SCAN is usually too narrow, but the 4f levels that are left out, above all Pr's and Tb's, can really lie inside a wide gap, and make the real one narrower still."], "caution": "The crystal's structure or ground state is in some doubt; see the notes after the results.", "values": {"refractive_index_at_long_wavelengths": 2.32, "electronic_permittivity": 5.36, "refractive_index_at_589_nm": 2.42, "refractive_index_at_589_nm_by_polarisation": {"across c": 2.41, "along c": 2.45}, "birefringence_at_long_wavelengths": 0.037, "birefringence_at_589_nm": 0.043, "abbe_number": 17, "onset_of_direct_absorption_at_1_per_μm_eV": 3.36, "onset_above_band_gap_eV": 0.03, "onset_of_direct_absorption_at_10_per_μm_eV": 4.08, "direct_absorption_at_589_nm_per_μm": 0, "efficiency_of_an_ideal_solar_cell_0.5_μm_thick_by_direct_absorption_percent": 1.8}, "structure": {"origin_choice": 2, "cell": {"a": 11.015, "c": 19.542}, "sites": [["Pr", "8a", 0, 0.25, 0.375], ["Pr", "8b", 0, 0.25, 0.125], ["P", "16e", 0.0374, 0, 0.25], ["S", "32g", 0.0671, 0.0017, 0.8362], ["S", "32g", 0.0936, 0.1131, 0.0017]], "relaxed_in": "r²SCAN", "starting_structure": "a measured one from the Crystallography Open Database"}, "ground_state": {"method": "r²SCAN", "program": "our DFT code", "energy_above_hull_meV_per_atom": 0, "magnetic_order_without_4f_moments": "none"}, "notes_on_the_results": {"notes": ["Every transition is moved up by 0.64 eV, which makes the least direct gap 3.35 eV, as in HSE06. That is also its band gap, to within 0.02 eV.", "The transition across r²SCAN's least direct gap, at a point near k = (0.2, 0, 1), is weak: its Kane energy 2|p|²/m is 0.30 eV, as a mean over polarisations (0.00 across c and 0.90 along c). Several states lie at each end, and the Kane energy is summed over those at one end. The first transition at that point whose mean Kane energy is 1 eV or more lies 1.35 eV higher.", "Some polarisation reaches 1 per μm at 3.35 eV, and at 3.53 eV all of them do, a spread of 0.18 eV. By axis, it is first reached at 3.53 eV across c and 3.35 eV along c.", "Up to 10 eV, the mean ε₂, smoothed by 0.1 eV, has peaks of 7.8 at 5.4 eV, 7.5 at 7.0 eV and 7.5 at 7.7 eV.", "The remaining notes are on the crystal's structure and ground state.", "Learned potentials relaxed some other structures of this formula and put them higher, and DFT didn't calculate them, so one may still be lower."]}, "run_times": {"this_property": ["Our DFT code, HSE06 single point with band energies (48 atoms, 9 k-points, bands at 6 k-points): 11 min on 32 vCPUs (AMD EPYC).", "Our DFT code, r²SCAN single point with independent-particle optics (48 atoms, 16 k-points, 415 bands, k·p interpolation between the k-points): 4.0 min on 4 vCPUs (AMD EPYC).", "Our DFT code, r²SCAN single point with independent-particle optics (48 atoms, 16 k-points, 1 k-point for the optics, 135 empty bands): 41 s on 16 vCPUs (AMD EPYC).", "Together these used 6.3 vCPU-hours."]}}